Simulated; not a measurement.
{"material": "In₂Se₃-oct on PtO₂", "family": "stacked monolayers of unlike semiconductors", "design": {"first": "PtO2", "second": "In2Se3-oct"}, "what": "The band offsets of one monolayer on another. The barrier for an electron is the second sheet's conduction edge less the first's, and for a hole the first's valence edge less the second's. Where a sheet's two faces are of different elements, the one named last faces the other sheet. A polar sheet's free structure may be given either way up. No sheet's stability was tested. Structures are Cartesian, in Å.", "method": "Each free sheet is relaxed in r²SCAN+rVV10 within its structure type, after a rough relaxation in PBEsol. Its band edges against the vacuum are HSE06's, with r²SCAN's shift by spin–orbit coupling. A slightly strained common cell, relaxed in r²SCAN+rVV10, adds the dipole that joining makes. It stands for a twisted or incommensurate stack, on which the spacing and binding depend. The sheets' mixing of states and screening of each other are left out, as are excitons, and an alloy is one ordered cell. All is in VASP, without spin polarisation.", "check_against_measurements": {"summary": "No barrier for electrons was scored against a measurement in this family. Five between dichalcogenides of Mo, W or Pt were missed by 0.07 eV on average (Baranowski 2017, Li 2021, Catanzaro 2023, Zhao 2024, Zhang 2025). The one that was found for another sheet, from MoS₂ into BN, is converted from two measurements for holes that disagree (Xing 2020, Huberich 2026), and the calculation is 1.3 eV under their mean. The barrier for holes failed its check, mostly through doubtful measurements that it missed by up to 2.8 eV, as from WSe₂ into SnS₂ (Zribi 2019). It was 0.4 to 0.5 eV too small into BN from three dichalcogenides (Ulstrup 2019, Sushko 2020, Magorrian 2022), and 0.4 too large from MoSe₂ into PbI₂ (Xiao 2020). From WS₂ into GaS it is 0.97 eV, against 0.58 for stoichiometric GaS and 0.92 for a sulphur-poor film (Lu 2021). The least change below is a guess from those misses. No binding energy was checked.", "properties": {"barrier for electrons": {"bar": "unchecked", "least_change_taken_as_resolved": "0.6 eV"}}, "failed": {"barrier for holes": "an error in a change of 1.12 eV, against a bar of 0.35 and 1.07 for predicting no change, mostly through three doubtful measurements among nine"}}, "first": {"name": "PtO2", "formula": "PtO2", "structure_type": "octahedra, like CdI₂", "edges_against_the_facing_vacuum_eV": {"r2SCAN": {"valence": -7.327, "conduction": -5.218}, "HSE06": {"valence": -8.311, "conduction": -4.88}, "HSE06_with_spin_orbit_shift": {"valence": -8.285, "conduction": -4.856}}, "edges_in_this_cell's_zone": ["0.32 Å⁻¹ from Γ", "0.78 Å⁻¹ from Γ"], "gap_eV": 3.429, "least_direct_gap_eV": 3.854, "vacuum_rise_from_far_to_facing_side_eV": -0.0, "before_relaxing": {"symbols": ["O", "Pt", "O"], "cell": [[2.8886, 0.0, 0.0], [-1.4443, 2.501601, 0.0], [0.0, 0.0, 16.279529]], "positions": [[-0.0, 1.667734, 7.0], [0.0, 0.0, 8.139765], [1.4443, 0.833867, 9.279529]]}, "relaxed": {"symbols": ["O", "Pt", "O"], "cell": [[3.117202, 0.0, 0.0], [-1.558601, 2.699576, 0.0], [0.0, 0.0, 15.896351]], "positions": [[-0.0, 1.799717, 7.0], [-0.0, 0.0, 7.948176], [1.558601, 0.899859, 8.896351]]}}, "second": {"name": "In2Se3-oct", "formula": "In2Se3", "structure_type": "the polar α form, whose octahedral In is nearer the other sheet for oct, and whose tetrahedral In for tet", "edges_against_the_facing_vacuum_eV": {"r2SCAN": {"valence": -6.705, "conduction": -5.499}, "HSE06": {"valence": -6.989, "conduction": -5.432}, "HSE06_with_spin_orbit_shift": {"valence": -6.934, "conduction": -5.43}}, "edges_in_this_cell's_zone": ["Γ", "Γ"], "gap_eV": 1.504, "least_direct_gap_eV": 1.504, "vacuum_rise_from_far_to_facing_side_eV": 1.433, "before_relaxing": {"symbols": ["Se", "In", "Se", "In", "Se"], "cell": [[4.0348, 0.0, 0.0], [-2.0174, 3.494239, 0.0], [0.0, 0.0, 20.217328]], "positions": [[0.0, 0.0, 7.0], [0.0, 2.329493, 8.199109], [0.0, 2.329493, 10.819109], [2.0174, 1.164746, 12.018218], [0.0, 0.0, 13.217328]]}, "relaxed": {"symbols": ["Se", "In", "Se", "In", "Se"], "cell": [[4.032916, 0.0, 0.0], [-2.016458, 3.492607, 0.0], [0.0, 0.0, 20.744168]], "positions": [[0.0, 0.0, 7.0], [-0.0, 2.328405, 8.237844], [-0.0, 2.328405, 10.748834], [2.016458, 1.164202, 12.42927], [0.0, 0.0, 13.744168]]}}, "alignment": "type I, with both carriers lowest in In₂Se₃-oct", "barriers_from_first_into_second_eV": {"electron": -0.718, "hole": -1.207}, "stack": {"principal_strains": [[-0.0109, -0.0109], [0.0113, 0.0113]], "spacing_A": 3.001, "rigid_binding_meV_per_A2": 14.56, "rise_of_second_sheet_by_the_dipole_eV": -0.144, "before_relaxing": {"symbols": ["O", "Pt", "O", "O", "Pt", "O", "O", "Pt", "O", "O", "Pt", "O", "O", "Pt", "O", "O", "Pt", "O", "O", "Pt", "O", "Se", "In", "Se", "In", "Se", "Se", "In", "Se", "In", "Se", "Se", "In", "Se", "In", "Se", "Se", "In", "Se", "In", "Se"], "cell": [[8.157091, 0.0, 0.0], [-4.078545, 7.064248, 0.0], [0.0, 0.0, 25.628519]], "positions": [[3.495896, 0.672786, 7.0], [5.243844, 1.009178, 7.948176], [4.078545, 2.354749, 8.896351], [2.913247, 3.700321, 7.0], [4.661195, 4.036713, 7.948176], [3.495896, 5.382284, 8.896351], [0.58265, 1.681964, 7.0], [2.330598, 2.018357, 7.948176], [1.165299, 3.363928, 8.896351], [2.330598, 6.727856, 7.0], [0.0, 0.0, 7.948176], [6.991792, 1.345571, 8.896351], [1e-06, 4.709499, 7.0], [1.747948, 5.045892, 7.948176], [0.58265, 6.391463, 8.896351], [5.826494, 2.691142, 7.0], [-0.582649, 3.027535, 7.948176], [-1.747948, 4.373106, 8.896351], [-2.913246, 5.718677, 7.0], [-1.165298, 6.05507, 7.948176], [1.747948, 0.336393, 8.896351], [-1.729272, 3.702124, 18.628519], [0.31, 2.524749, 17.390675], [0.31, 2.524749, 14.879685], [6.427818, 1.347375, 13.199249], [-1.729272, 3.702124, 11.884351], [2.349273, 3.702124, 18.628519], [4.388546, 2.524749, 17.390675], [4.388546, 2.524749, 14.879685], [2.349272, 1.347375, 13.199249], [2.349273, 3.702124, 11.884351], [0.31, 0.17, 18.628519], [-1.729272, 6.056873, 17.390675], [-1.729272, 6.056873, 14.879685], [4.388545, 4.879499, 13.199249], [0.31, 0.17, 11.884351], [4.388545, 0.17, 18.628519], [2.349273, 6.056873, 17.390675], [2.349273, 6.056873, 14.879685], [0.31, 4.879499, 13.199249], [4.388545, 0.17, 11.884351]]}, "relaxed": {"symbols": ["O", "Pt", "O", "O", "Pt", "O", "O", "Pt", "O", "O", "Pt", "O", "O", "Pt", "O", "O", "Pt", "O", "O", "Pt", "O", "Se", "In", "Se", "In", "Se", "Se", "In", "Se", "In", "Se", "Se", "In", "Se", "In", "Se", "Se", "In", "Se", "In", "Se"], "cell": [[8.157091, 0.0, 0.0], [-4.078545, 7.064248, 0.0], [0.0, 0.0, 25.660285]], "positions": [[3.497514, 0.67953, 7.003854], [5.243306, 1.009613, 7.980443], [4.079273, 2.355347, 8.955102], [2.913881, 3.696677, 7.005265], [4.658784, 4.036955, 7.978551], [3.494305, 5.382599, 8.954053], [0.583283, 1.680438, 7.006393], [2.330775, 2.018396, 7.980774], [1.157092, 3.362648, 8.947849], [2.331642, 6.728385, 7.006581], [-0.000588, 0.000183, 7.982659], [6.989832, 1.347322, 8.954931], [0.001092, 4.707125, 7.0], [1.747859, 5.04351, 7.975719], [0.582914, 6.38405, 8.942757], [5.820731, 2.690035, 7.004863], [-0.585033, 3.027041, 7.974781], [-1.747521, 4.380654, 8.939485], [-2.918431, 5.720082, 7.003746], [-1.165266, 6.05659, 7.968925], [1.752568, 0.334683, 8.950304], [-1.728299, 3.702144, 18.659524], [0.311182, 2.524744, 17.44108], [0.312167, 2.525071, 14.922675], [6.430468, 1.345913, 13.246252], [-1.727088, 3.692638, 11.957986], [2.349592, 3.702691, 18.660285], [4.388498, 2.524857, 17.441032], [4.389108, 2.525359, 14.925073], [2.350072, 1.348423, 13.244269], [2.356502, 3.705143, 11.945489], [0.310247, 0.170016, 18.659239], [-1.728838, 6.056475, 17.440953], [-1.728832, 6.056584, 14.922075], [4.389577, 4.879883, 13.244515], [0.307675, 0.16937, 11.945766], [4.388877, 0.170077, 18.659675], [2.349164, 6.056466, 17.441235], [2.349682, 6.057503, 14.922507], [0.313502, 4.879559, 13.244493], [4.384015, 0.176437, 11.953419]]}}, "run_times": ["r²SCAN+rVV10 relaxation of a free sheet in VASP, on 10×10 k-points (3 atoms): 198 s on 16 vCPUs (Intel Xeon).", "r²SCAN and HSE06 bands of a free sheet in VASP, on 18×18 k-points (3 atoms): 1,170 s on 16 vCPUs (Intel Xeon).", "r²SCAN bands of a free sheet with spin–orbit coupling in VASP, on 36×36 k-points (3 atoms): 589 s on 16 vCPUs (AMD EPYC).", "r²SCAN+rVV10 relaxation of a free sheet in VASP, on 8×8 k-points (5 atoms): 721 s on 16 vCPUs (AMD EPYC).", "r²SCAN and HSE06 bands of a free sheet in VASP, on 12×12 k-points (5 atoms): 525 s on 16 vCPUs (Intel Xeon).", "r²SCAN bands of a free sheet with spin–orbit coupling in VASP, on 24×24 k-points (5 atoms): 746 s on 16 vCPUs (AMD EPYC).", "r²SCAN+rVV10 search for the stack's spacing in VASP, on 3×3 k-points (41 atoms): 713 s on 16 vCPUs (AMD EPYC).", "r²SCAN+rVV10 relaxation of the stack in VASP, on 3×3 k-points (41 atoms): 1,419 s on 16 vCPUs (AMD EPYC).", "r²SCAN+rVV10 energy and dipole of the stack in VASP, on 3×3 k-points (41 atoms): 1,037 s on 16 vCPUs (AMD EPYC).", "r²SCAN+rVV10 energy and dipole of the stack's lower sheet in VASP, on 3×3 k-points (21 atoms): 320 s on 16 vCPUs (AMD EPYC).", "r²SCAN+rVV10 energy and dipole of the stack's upper sheet in VASP, on 3×3 k-points (20 atoms): 366 s on 16 vCPUs (AMD EPYC)."]}